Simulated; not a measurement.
{"formula": "NaLuCu2P2", "space_group": "P-3m1", "property": "electric field gradients and quadrupole couplings", "method": {"name": "r²SCAN", "program": "dft", "known_error": "In our tests on 74 crystals, 83 quadrupole couplings of various elements lay typically 10% from the measured ones, and within 25% four times in five, though small ones can be far off."}, "notes": ["The gradients are for atoms at rest. Vzz is the tensor's principal value of largest size. A coupling is the size of eQVzz/h, for the isotope's tabulated quadrupole moment Q (Stone, IAEA, INDC(NDS)-0833, 2021).", "Spin–orbit coupling is left out, which can move the gradients at and beside Lu. In our tests it moved some heavy elements' by next to nothing, and Bi's in Bi₂Se₃ by over half."], "caution": "Some of these results are doubtful; see the notes after them.", "structure": {"cell": {"a": 3.938, "c": 7.796}, "sites": [["Na", "1a", 0, 0, 0], ["Lu", "1b", 0, 0, 0.5], ["Cu", "2d", "1/3", "2/3", 0.2635], ["P", "2d", "1/3", "2/3", 0.7238]], "relaxed_in": "r²SCAN", "starting_structure": "a calculated one, made by putting other elements into a structure from the Materials Project or the Crystallography Open Database and relaxing it with the learned potential PET-OMat"}, "values": {"sites": {"Na": {"Vzz_1e21_V_per_m2": -0.37, "asymmetry": 0.0, "isotope": "23Na", "quadrupole_coupling_size_MHz": 0.931, "highest_NQR_line_MHz": 0.465}, "Lu": {"Vzz_1e21_V_per_m2": 0.54, "asymmetry": 0.0, "isotope": "175Lu", "quadrupole_coupling_size_MHz": 45.3, "highest_NQR_line_MHz": 9.71}, "Cu": {"Vzz_1e21_V_per_m2": 9.34, "asymmetry": 0.0, "Vzz_axis": "along c", "isotope": "63Cu", "quadrupole_coupling_size_MHz": 49.7, "highest_NQR_line_MHz": 24.9}, "P": {"Vzz_1e21_V_per_m2": -0.86, "asymmetry": 0.0}}}, "ground_state": {"method": "r²SCAN", "program": "dft", "energy_above_hull_meV_per_atom": 0, "magnetic_order": "none"}, "notes_on_the_results": {"notes": ["By Löwdin's projections, Cu's d orbitals hold 9.73 electrons, and dxy + dx²−y² − (dxz + dyz)/2 − dz² is −0.07, with z along the axis of Vzz. These counts move charge from anions to cations, so they compare only between sites with like neighbours, and to about 0.03 electron. A positive imbalance makes Vzz more positive, but uneven p orbitals, which aren't counted, often outweigh it.", "At Na, Lu and P, a coarser mesh of k-points may change the gradient by up to a quarter, or by 0.04 × 10²¹ V/m² where it is small."]}, "run_times": {"this_property": ["r²SCAN single point with electric field gradients (6 atoms, 4,356 k-points): 16 s on 16 vCPUs (Intel Xeon).", "r²SCAN single point with electric field gradients (6 atoms, 1,944 k-points): 29 s on 4 vCPUs (Intel Xeon).", "r²SCAN single point (6 atoms, 1,125 k-points): 46 s on 4 vCPUs (Intel Xeon).", "Together these used 9.3 vCPU-minutes."]}}